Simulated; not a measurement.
{"formula": "La3Ni", "space_group": "Pnma", "property": "relaxed structure and ground state", "method": {"name": "vdW-DF3-opt2", "program": "VASP 6.6.1", "in_general": "The crystal is relaxed with density functional theory in VASP, a plane-wave PAW code, using vdW-DF3-opt2, a nonlocal van der Waals functional, with spin. DFT starts from a learned potential's guess (PET-MAD or PET-OMat) where that lies near the starting structure, and from the starting structure too where the guess goes far. A few collinear magnetic orders are tried wherever a moment survives, and the relaxation keeps the starting symmetry unless such an order lowers it. All this is at 0 K, for perfectly ordered crystals, without zero-point energy, spin–orbit coupling or a Hubbard U. VASP gives the energies, forces and stresses, and our own optimiser moves the atoms and the cell, with the stress corrected for the finite cutoff."}, "values": {"volume_Å3_per_atom": 28.92, "density_g_per_cm3": 6.82, "formation_energy_eV_per_atom": -0.2, "band_gap_eV": 0.0, "magnetic_order": "none"}, "structure": {"cell": {"a": 7.072, "b": 10.069, "c": 6.499}, "sites": [["La", "4c", 0.0328, 0.25, 0.1471], ["La", "8d", 0.1709, 0.0658, 0.6692], ["Ni", "4c", 0.3793, 0.25, 0.9225]], "relaxed_in": "vdW-DF3-opt2", "starting_structure": "a calculated one from the Materials Project", "before_relaxation": {"space_group": "Pnma", "cell": {"a": 7.111, "b": 10.253, "c": 6.682}, "sites": [["La", "4c", 0.0423, 0.25, 0.1447], ["La", "8d", 0.1628, 0.0697, 0.6754], ["Ni", "4c", 0.3789, 0.25, 0.9331]]}}, "notes_on_the_results": {"notes": ["Relaxed La₃Ni: space group Pnma, 16 atoms in the primitive cell, 28.92 Å³ per atom, 6.82 g/cm³", "Neighbours: La1 has 2 Ni at 2.85 and 3.00 Å (142° apart) and 12 La at 3.69 to 3.99 Å [1 more Ni at 3.86 Å]. La2 has 3 Ni (1 at 2.84, 1 at 2.88 and 1 at 3.58 Å, the nearest two 94° apart) and 11 La at 3.53 to 3.99 Å. Ni has 8 La (6 at 2.84 to 3.00 and 2 at 3.58 Å).", "Formation energy: −0.200 eV per atom, from double hcp La (space group P6_3/mmc) and ferromagnetic fcc Ni (space group Fm-3m).", "Magnetism: no moments. No lower state came from starting with parallel or opposed spins.", "Band gap (vdW-DF3-opt2): none, so it is a metal. The density of states at the Fermi level, averaged over about 0.1 eV, is 1.13 per eV per atom."]}, "run_times": {"this_calculation": ["VASP, vdW-DF3-opt2 single point, 20 runs (16 atoms): from 4.0 min (72 k-points, light settings) to 22 min (72 k-points, spin-polarised, light settings) on 32 vCPUs, summing to 3.6 h.", "The learned potential PET-OMat, finite-difference Hessian to precondition DFT's relaxation (16 atoms): 8 s on 4 vCPUs (AMD EPYC).", "VASP, vdW-DF3-opt2 relaxation (16 atoms, 54 k-points, 6 steps): 35 min on 32 vCPUs (AMD EPYC).", "VASP, vdW-DF3-opt2 single point with band energies (16 atoms, 96 k-points, bands at 72 k-points): 20 min on 32 vCPUs (Intel Xeon).", "Together these used 144 vCPU-hours."]}}